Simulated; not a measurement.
{"formula": "HfTiN2", "space_group": "P4/mmm", "property": "shifts of the vibrations at Γ with pressure", "method": {"name": "harmonic modes at Γ, from force constants by perturbation theory in r²SCAN, in cells with 2% less and more volume, with the shape and atoms relaxed", "program": "The DFT code, with our own scripts for the modes and their slopes", "known_error": "In our only test on a metal, Sb, the slope was nearly twice the measured one, while in 14 insulators without moments, half of 62 measured slopes, all under 10 cm⁻¹ per GPa, were met within 0.4."}, "notes": ["A Grüneisen parameter is −d ln ν/d ln V, and a slope is that times the frequency over the bulk modulus, both at zero pressure and 0 K.", "In our tests, two codes' Grüneisen parameters differed by up to 0.15 for lines above 170 cm⁻¹, and mostly by up to 0.4 for those from 90 to 150, and none under 90 was compared.", "The k-points can move a metal's low modes far: in our tests a denser mesh raised one by half in one metal, and made a large imaginary one real in another.", "The values leave out spin–orbit coupling."], "caution": "Some of these results are doubtful; see the notes after them.", "values": {"highest_mode_slope_cm-1_per_GPa": 3.6, "highest_mode_gruneisen_parameter": 1.83, "least_gruneisen_parameter_of_modes_from_50_cm-1": 1.23, "modes": [{"frequency_cm-1": 207, "symmetry": "Eu", "allowed_in": "infrared", "gruneisen_parameter": 1.23, "slope_cm-1_per_GPa": 0.9, "kinetic_energy_and_motion": "Ti 70%, Hf 24%"}, {"frequency_cm-1": 244, "symmetry": "A2u", "allowed_in": "infrared", "gruneisen_parameter": 1.46, "slope_cm-1_per_GPa": 1.3, "kinetic_energy_and_motion": "Ti 67%, Hf 26%"}, {"frequency_cm-1": 427, "symmetry": "Eu", "allowed_in": "infrared", "gruneisen_parameter": 2.13, "slope_cm-1_per_GPa": 3.2, "kinetic_energy_and_motion": "N 88%; stretches Ti–N"}, {"frequency_cm-1": 472, "symmetry": "A2u", "allowed_in": "infrared", "gruneisen_parameter": 1.76, "slope_cm-1_per_GPa": 3.0, "kinetic_energy_and_motion": "N 87%; stretches Ti–N"}, {"frequency_cm-1": 563, "symmetry": "A2u", "allowed_in": "infrared", "gruneisen_parameter": 1.87, "slope_cm-1_per_GPa": 3.7, "kinetic_energy_and_motion": "N 96%; stretches Hf–N"}, {"frequency_cm-1": 564, "symmetry": "Eu", "allowed_in": "infrared", "gruneisen_parameter": 1.83, "slope_cm-1_per_GPa": 3.6, "kinetic_energy_and_motion": "N 95%; stretches Hf–N"}], "bulk_modulus_GPa": 282, "percent_change_of_axes_for_1_percent_of_volume": {"a": 0.34, "c": 0.33}}, "structure": {"cell": {"a": 3.116, "c": 4.395}, "sites": [["Hf", "1a", 0, 0, 0], ["Ti", "1d", 0.5, 0.5, 0.5], ["N", "1b", 0, 0, 0.5], ["N", "1c", 0.5, 0.5, 0]], "relaxed_in": "r²SCAN", "starting_structure": "an ordered model of a disordered alloy, made by putting other elements into a structure from the Materials Project or the Crystallography Open Database and relaxing it with the learned potential PET-OMat"}, "ground_state": {"method": "r²SCAN", "program": "dft", "energy_above_hull_meV_per_atom": 46, "magnetic_order": "none"}, "notes_on_the_results": {"notes": ["If it's really a metal, free electrons largely hide the infrared lines.", "A separate calculation of its harmonic spectrum, by frozen waves, found no imaginary mode at its own wavevectors.", "The remaining notes are on the crystal's structure and ground state.", "Another structure of this formula, one from Alexandria in space group I4_1/amd, lies 6 meV per atom below the crystal."]}, "run_times": {"this_property": ["r²SCAN relaxation in a fixed cell, 7 runs (4 atoms, 4,840 k-points, 1 step): 7 to 11 s each on 16 vCPUs (AMD EPYC), summing to 60 s.", "r²SCAN DFPT Γ-point phonons with their ground state, 3 runs (4 atoms, 4,500 k-points): 2.8 to 4.2 min each on 16 vCPUs (AMD EPYC), summing to 10 min.", "Together these used 3.0 vCPU-hours."]}}